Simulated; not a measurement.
{"title": "Pt dissolved in TiN", "series": ["Guests in TiN, between the sites", "Guests in TiN, on the N site", "Guests in TiN, on the Ti site", "Pt in conducting nitrides, between the sites", "Pt in conducting nitrides, on a metal's site", "Pt in conducting nitrides, on a non-metal's site"], "method": "Plane-wave PAW DFT in our DFT code, in a neutral periodic cell of the ideal crystal, of fixed size, at 0 K, with no zero-point energy or spin–orbit coupling. The learned potential PET-OMat-S 1.0 proposed starting structures, and gives none of the values. r²SCAN relaxed them with quicker settings: a 2×2×2 k-mesh, a smearing of 0.2 eV, coarser grids, larger cores for a host's late metals, and plane waves that fade out around 390 eV. r²SCAN's energies are single points at those structures, on a 6×6×6 mesh (interpolated from a coarser one) with that cutoff at 570 eV and a search for lower electronic and magnetic states, and are extrapolated from a smearing of 0.1 eV to none. PBEsol, RPBE and optB86b-vdW gave single points on the coarse mesh, with spin only where r²SCAN has moments and with those structures stretched to each one's own lattice, and take r²SCAN's correction for the mesh.", "definitions": "A solution energy is that of putting one guest atom in the crystal, and is positive where that costs energy. The guest comes from face-centred cubic Pt. A removed host atom goes to a reservoir at either of two limits. Each is where the host meets that pure element (hexagonal close-packed Ti; N₂ gas) or, if that comes first, where the other element's vacancies cost nothing. Each method has its own limits, which are named as in r²SCAN. These are outer bounds, which ignore antisites, the host's other compounds and any that the guest would form. A relaxation volume is by how much the defect would swell a free crystal, from the cell's pressure. The strain energy is roughly what that swelling would take off the solution energy, and hasn't been taken off. A route's highest saddle includes the making of any vacancy, and so is its activation energy in equilibrium, along its easiest direction. Routes and sites that aren't listed aren't compared, and may be lower.", "known_errors": "These solution energies haven't been checked against measurements. Interstitials' barriers in compounds haven't been checked against measurements. In compounds, activation energies were on average 51% off the measured ones, and 9 of 10 were too high. That misses our mark for the values. In tests, a final mesh 1.6 times as dense moved 9 solution energies by 0.03 eV on average (0.9% of their size, and 0.06 eV at most). Cells of twice the size moved 15 solution energies by 0.05 eV on average (1.4% of their size, and 0.19 eV at most). VASP in our DFT code's place moved 9 solution energies by 0.01 eV on average (0.3% of their size, and 0.03 eV at most).", "host": {"name": "TiN", "structure": "rock salt", "space_group": "Fm-3m (225)", "r²SCAN lattice constants, Å": [4.232, 4.232, 4.232], "r²SCAN bulk modulus, GPa": 296, "supercell": "128 sites, at least 11.97 Å from their images", "formation energy, eV per atom": {"r²SCAN": -1.95, "PBEsol": -1.93, "RPBE": -1.52, "optB86b-vdW": -1.94}, "r²SCAN mean Bader charges, e": {"Ti": 1.83, "N": -1.83}, "r²SCAN chemical potentials, in eV from the pure elements'": {"Ti-rich (where N vacancies cost nothing)": {"Ti": -0.89, "N": -3.01}, "N-rich (where Ti vacancies cost nothing)": {"Ti": -3.1, "N": -0.8}}}, "sites": {"on the Ti site": {"solution energy, eV": {"against pure Ti": {"r²SCAN": 7.5, "PBEsol": 7.6, "RPBE": 6.99, "optB86b-vdW": 7.48}, "Ti-rich (where N vacancies cost nothing)": {"r²SCAN": 6.61, "PBEsol": 6.52, "RPBE": 6.0, "optB86b-vdW": 6.53}, "N-rich (where Ti vacancies cost nothing)": {"r²SCAN": 4.4, "PBEsol": 3.98, "RPBE": 4.24, "optB86b-vdW": 4.02}}, "agreement": "r²SCAN, PBEsol, RPBE and optB86b-vdW put its value against pure Ti from 6.99 to 7.60 eV, a spread of 8% of r²SCAN's value.", "in r²SCAN": {"guest's nearest atoms' distances, Å": {"N": [1.93, 2.26, 2.28, 2.41, 2.43]}, "guest's Bader charge, e": 0.15, "guest's Bader volume, Å³": 15.0, "guest's moment, μB": 0.0, "relaxation volume, Å³": 6.8, "those distances in the perfect crystal, Å": {"N": [2.12, 2.12, 2.12, 2.12, 2.12, 2.12]}, "guest's distance from the site, Å": 0.51, "largest move of a host atom, Å": 0.31, "strain energy of the fixed cell, eV": 0.04, "atoms around the guest (x y z from it, Å)": "N -1.93 -0.09 -0.13; N 0.57 -0.07 2.19; N 0.56 2.21 -0.10; N 0.55 -2.34 -0.11; N 0.55 -0.08 -2.36; Ti -1.64 -0.07 2.05; Ti -1.63 2.07 -0.10; N 2.69 -0.07 -0.10; Ti -1.59 -2.18 -0.09; Ti -1.59 -0.07 -2.20; Ti 0.50 2.04 2.01; Ti 0.50 -2.17 2.00; Ti 0.50 2.03 -2.20; Ti 0.51 -2.17 -2.19; Ti 2.61 -0.07 2.00; N -1.62 2.04 2.02; Ti 2.61 2.02 -0.10; N -1.62 -2.18 2.02; Ti 2.60 -2.16 -0.10; Ti 2.60 -0.07 -2.19; N -1.62 2.04 -2.20; N -1.61 -2.18 -2.20"}}, "on the N site": {"solution energy, eV": {"against pure N": {"r²SCAN": 7.08, "PBEsol": 7.1, "RPBE": 6.06, "optB86b-vdW": 6.94}, "Ti-rich (where N vacancies cost nothing)": {"r²SCAN": 4.07, "PBEsol": 4.33, "RPBE": 4.01, "optB86b-vdW": 4.01}, "N-rich (where Ti vacancies cost nothing)": {"r²SCAN": 6.28, "PBEsol": 6.87, "RPBE": 5.78, "optB86b-vdW": 6.53}}, "agreement": "r²SCAN, PBEsol, RPBE and optB86b-vdW put its value against pure N from 6.06 to 7.10 eV, a spread of 15% of r²SCAN's value.", "in r²SCAN": {"guest's nearest atoms' distances, Å": {"Ti": [2.36, 2.36, 2.36, 2.36, 2.36, 2.36], "N": [3.02, 3.02, 3.02, 3.02, 3.02, 3.02, 3.03, 3.03, 3.03, 3.03, 3.03, 3.03]}, "guest's Bader charge, e": -1.28, "guest's Bader volume, Å³": 18.5, "guest's moment, μB": 0.0, "relaxation volume, Å³": 16.3, "those distances in the perfect crystal, Å": {"Ti": [2.12, 2.12, 2.12, 2.12, 2.12, 2.12]}, "guest's distance from the site, Å": 0.0, "largest move of a host atom, Å": 0.25, "strain energy of the fixed cell, eV": 0.2, "atoms around the guest (x y z from it, Å)": "Ti 0.00 0.00 -2.36; Ti 0.00 2.36 0.00; Ti -2.36 0.00 0.00; Ti 2.36 0.00 0.00; Ti 0.00 0.00 2.36; Ti 0.00 -2.36 0.00; N -2.14 0.00 -2.14; N 2.14 2.14 0.00; N 0.00 2.14 2.14; N -2.14 -2.14 0.00; N 0.00 -2.14 -2.14; N 2.14 0.00 2.14; N 0.00 2.14 -2.14; N -2.14 2.14 0.00; N 2.14 0.00 -2.14; N -2.14 0.00 2.14; N 2.14 -2.14 0.00; N 0.00 -2.14 2.14"}}, "added, as an interstitial": {"solution energy, eV": {"r²SCAN": 11.06, "PBEsol": 11.05, "RPBE": 10.22, "optB86b-vdW": 10.81}, "agreement": "r²SCAN, PBEsol, RPBE and optB86b-vdW put it from 10.22 to 11.06 eV, a spread of 8% of r²SCAN's value.", "in r²SCAN": {"form": "The guest is on a site of N, 0.14 Å from its centre. Empty or shared site: N (2.9 Å from the guest). An atom of N (2.9 Å from the guest) lies off the sites, 1.32 Å from an atom of N. An atom of N (2.9 Å from the guest) lies off the sites, 1.32 Å from an atom of N.", "guest's nearest atoms' distances, Å": {"Ti": [2.34, 2.34, 2.37, 2.37, 2.44, 2.44], "N": [2.94, 2.94, 2.98, 2.98, 2.98, 2.98]}, "guest's Bader charge, e": -1.3, "guest's Bader volume, Å³": 18.8, "guest's moment, μB": 0.0, "relaxation volume, Å³": 27.3, "atoms around the guest (x y z from it, Å)": "Ti 2.34 0.10 0.10; Ti -2.34 0.11 0.11; Ti -0.01 -2.35 0.36; Ti -0.01 0.36 -2.35; Ti 0.00 0.13 2.44; Ti 0.00 2.44 0.13; N 0.00 -1.56 -2.49; N 0.00 -2.49 -1.56; N -2.15 0.15 -2.06; N -2.15 -2.06 0.15; N 2.15 0.15 -2.06; N 2.14 -2.06 0.15; N 2.13 2.24 0.10; N 2.13 0.10 2.24; N -2.14 0.10 2.24; N -2.14 2.24 0.10; N 0.00 -2.04 2.34; N 0.00 2.34 -2.04; N 0.00 2.22 2.22; Ti -2.03 -1.98 -1.98; Ti 2.03 -1.99 -1.99", "strain energy of the fixed cell, eV": 0.57}}}, "compared": {"Ti-rich (where N vacancies cost nothing)": {"lowest of these sites": {"r²SCAN": "N site", "PBEsol": "N site", "RPBE": "N site", "optB86b-vdW": "N site"}, "each route's highest saddle over the guest on its lowest site, or in a pair with a vacancy where that lies lower, eV": {"as an interstitial": {"r²SCAN": 7.6, "PBEsol": 7.45, "RPBE": 6.88, "optB86b-vdW": 7.52}, "by N vacancies": {"r²SCAN": 3.5, "PBEsol": 3.46, "RPBE": 3.07, "optB86b-vdW": 3.42}}, "such a pair's depth under the lowest site, with its vacancy paid for and with no clusters, eV": {"on N sites": {"r²SCAN": 0.05, "PBEsol": 0.05, "RPBE": 0.05, "optB86b-vdW": 0.04}}, "lowest of these routes": {"r²SCAN": "by N vacancies", "PBEsol": "by N vacancies", "RPBE": "by N vacancies", "optB86b-vdW": "by N vacancies"}}, "N-rich (where Ti vacancies cost nothing)": {"lowest of these sites": {"r²SCAN": "Ti site", "PBEsol": "Ti site", "RPBE": "Ti site", "optB86b-vdW": "Ti site"}, "each route's highest saddle over the guest on its lowest site, eV": {"as an interstitial": {"r²SCAN": 7.23, "PBEsol": 7.75, "RPBE": 6.61, "optB86b-vdW": 7.47}, "by N vacancies": {"r²SCAN": 7.56, "PBEsol": 8.84, "RPBE": 6.33, "optB86b-vdW": 8.4}}, "lowest of these routes": {"r²SCAN": "as an interstitial", "PBEsol": "as an interstitial", "RPBE": "by N vacancies", "optB86b-vdW": "as an interstitial"}}}, "run_times": ["r²SCAN relaxation of the perfect supercell, in our DFT code (128 atoms): 56 s on 16 vCPUs (AMD EPYC).", "r²SCAN single points at the full cutoff, on the fine mesh with a search for lower electronic states, and on the coarse mesh, in our DFT code, 8 runs (128 to 129 atoms): 399 to 1,314 s each on 32 vCPUs (AMD EPYC, Intel Xeon).", "single points in PBEsol, RPBE, optB86b-vdW, in our DFT code, 4 runs (128 to 129 atoms): 239 to 1,548 s each on 8 vCPUs (Intel Xeon).", "relaxations of a reference crystal or molecule in each functional, in our DFT code, 8 runs (1 to 2 atoms): 7 to 26 s each on 8 vCPUs (AMD EPYC).", "a search for single sites' forms with the learned potential PET-OMat-S 1.0, which only proposes structures, 2 runs (128 atoms): 59 to 115 s each on 4 vCPUs (Intel Xeon).", "r²SCAN relaxations of one site, in our DFT code, 2 runs (128 atoms): 165 to 699 s each on 8 vCPUs (Intel Xeon).", "a search for forms and paths with the learned potential PET-OMat-S 1.0, which only proposes structures (129 atoms): 2,267 s on 8 vCPUs (Intel Xeon).", "a stretch of the search for the lowest path, which is many r²SCAN relaxations and elastic bands, in our DFT code, 3 runs (129 atoms): 4 to 3,231 s each on 16 vCPUs (Intel Xeon)."]}